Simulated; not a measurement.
{"material": "amorphous Ta₆₄Al₁₉Hf₁₇ oxide", "family": "amorphous high-κ oxides", "design": {"base": "Ta", "second": "Al", "second_percent": 19, "third": "Hf", "third_percent": 17, "fourth": null, "fourth_percent": 0, "nitrogen": 0}, "nominal_atomic_percent": {"Al": 5.89, "Hf": 5.27, "O": 68.99, "Ta": 19.84}, "method": "The learned potential PET-MAD-S 1.6 cooled 6 melts of about 101 atoms (starting temperature 3900 to 4400 K) at 85 to 96 K/ps, with its pressure corrected to DFT's, to 45% of their starting temperature, and then to 300 K in a few ps. r²SCAN+rVV10 then relaxed each glass's atoms and volume at 0 K. Springs kept the hot anions from pairing. So fast a quench leaves more disorder than a real glass has, and the composition may really crystallise or unmix. VASP then calculated the cells in r²SCAN+rVV10 at one k-point, without spin. A cell counts as relaxed if no force is over 0.15 eV/Å. A learned potential proposes how the ions follow a strain or a field, and directions in which it slides are pinned. That can leave one cell's modulus a fifth too high. The moduli are Voigt's averages, an upper bound. Neighbours are counted within 1.32 times the cation's usual distance to its three nearest anions, and their means are over the cations. The mean bond length averages each kind of bond's median. The formation energy is from the elements' crystals and molecules, whose runs had their own cutoff and k-meshes, with no correction. The electrons' responses are plain r²SCAN's. The spectrum is of independent electrons on a finer mesh, with the empty bands raised by HSE06's shift. Tauc's line is fitted where α is 30,000 to 200,000 per cm, and no gap is given where it ends well below the cells' lowest transitions. The index is at 633 nm, from ε∞ in a finite field, with that spectrum's dispersion.", "check_against_measurements": {"summary": "Against measurements on dense films and bulk glasses of oxides and oxynitrides, this method's mean error, and its root-mean-square error in a change, were: density 1% low and 5% (45 cases); Young's modulus 18% low and 21% (29 cases); index 1% high and 3% (34 cases); dielectric constant κ 3% low and 37% (76 cases); Tauc gap 13% low and 23% (31 cases, and 1 with no value). Over amorphous materials of all sorts, they were 1% high and 2% for 50 bond lengths, and 1% high and 13% for 53 coordination numbers. No formation energy or thermal conductivity was compared.", "properties": {"density": {"bar": "met", "least_change_taken_as_resolved": "12%"}, "Young's modulus": {"bar": "missed, with an error in a change of 21% (23% among films), against a bar of 11% and 64% for predicting no change", "least_change_taken_as_resolved": "26%"}, "refractive index": {"bar": "missed, with an error in a change of 4.1% among films, against a bar of 3.5% and 19% for predicting no change", "least_change_taken_as_resolved": "7%"}, "dielectric constant κ": {"bar": "missed, with an error in a change of 37% (45% among films), against a bar of 15% and 90% for predicting no change", "least_change_taken_as_resolved": "57%"}, "Tauc gap": {"bar": "missed, with an error in a change of 23%, against a bar of 9% and 39% for predicting no change", "least_change_taken_as_resolved": "26%"}, "mean bond length": {"bar": "missed, with an error in a change of 2.7% among films, against a bar of 2% and 22% for predicting no change", "least_change_taken_as_resolved": "4%"}, "mean coordination number": {"bar": "missed, with an error in a change of 13% (15% among films), against a bar of 10% and 69% for predicting no change", "least_change_taken_as_resolved": "17%"}}}, "density_g_per_cm3": {"mean": 7.353, "standard_error": 0.097, "cells": 6}, "youngs_modulus_gpa": {"mean": 109.219, "standard_error": 3.21, "cells": 6}, "refractive_index": {"mean": 2.022, "standard_error": 0.005, "cells": 4}, "static_dielectric_constant": {"mean": 15.587, "standard_error": 0.418, "cells": 4}, "tauc_gap_ev": {"mean": 4.81, "standard_error": 0.019, "cells": 4}, "mean_coordination": {"mean": 5.606, "standard_error": 0.068, "cells": 6}, "mean_bond_length_angstrom": {"mean": 1.973, "standard_error": 0.006, "cells": 6}, "formation_energy_ev_per_atom": {"mean": -3.156, "standard_error": 0.008, "cells": 6}, "reuss_lower_bound_on_youngs_modulus_gpa": 91.087, "neighbours": {"Al": {"O": {"number": 4.528, "median_distance_angstrom": 1.801}}, "Hf": {"O": {"number": 6.5, "median_distance_angstrom": 2.105}}, "O": {"Al": {"number": 0.39, "median_distance_angstrom": 1.801}, "Hf": {"number": 0.498, "median_distance_angstrom": 2.105}, "Ta": {"number": 1.634, "median_distance_angstrom": 1.973}}, "Ta": {"O": {"number": 5.692, "median_distance_angstrom": 1.973}}}, "spectrum": {"note": "Near and below the gap it includes the defect states that so fast a quench leaves.", "photon_energy_ev": [3.8, 4.3, 4.8, 5.3, 5.8, 6.3, 6.8, 7.3, 7.8], "epsilon_2": [0.0, 0.0, 0.044, 0.473, 1.795, 3.391, 4.616, 4.953, 4.737]}, "notes_on_the_results": {"remarks": ["HSE06's highest filled and lowest empty levels at Γ, which may be a defect's, lie 4.88, 4.79, 4.50, 4.51 eV apart in the cells. It puts the six levels on each side of the gap 1.08 eV further apart, on average, than r²SCAN does.", "Tauc's line is fitted to the cells' mean r²SCAN spectrum of independent electrons, raised by that much, where α is 30,000 to 200,000 cm⁻¹. α first reaches 10,000 cm⁻¹ at 4.95 eV and 100,000 cm⁻¹ at 5.55 eV.", "The cells' own indices are 2.035, 2.012, 2.019, 2.023, and those cells' mean density is 7.262 g/cm³."]}, "run_times": ["melt and quench on the learned potential PET-MAD-S 1.6 (with VASP's single points, to correct its pressure), 6 runs (100 to 103 atoms): 7,349 to 7,965 s each on 4 vCPUs (AMD EPYC).", "r²SCAN+rVV10 relaxation in VASP, 6 runs (100 to 103 atoms): 754 to 2,781 s each on 16 vCPUs (AMD EPYC).", "r²SCAN response to a field in VASP, 4 runs (100 to 103 atoms): 1,223 to 2,346 s each on 16 vCPUs (AMD EPYC, Intel Xeon).", "r²SCAN+rVV10 force constants in VASP, 4 runs (100 to 103 atoms): 585 to 1,251 s each on 16 vCPUs (AMD EPYC, Intel Xeon).", "r²SCAN+rVV10 elastic constants in VASP, 6 runs (100 to 103 atoms): 920 to 1,562 s each on 16 vCPUs (AMD EPYC, Intel Xeon).", "HSE06 levels in VASP, 4 runs (100 to 103 atoms): 149 to 267 s each on 16 vCPUs (AMD EPYC, Intel Xeon).", "r²SCAN optical spectrum in VASP, 4 runs (100 to 103 atoms): 781 to 1,202 s each on 16 vCPUs (AMD EPYC)."]}